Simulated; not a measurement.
{"formula": "NdZn5", "space_group": "P6/mmm", "property": "phonon-limited electrical resistivity", "method": {"name": "Harmonic phonons and their coupling to the electrons by linear response in r²SCAN, without spin–orbit coupling, and then the Boltzmann equation, whose result our own script scales to the converged plasma energy", "program": "our DFT code", "known_error": "In our tests it gave 0.35 to 1.6 times the measured resistivities of 37 compounds, and typically 0.85 times, but no crystal in those tests has 4f moments."}, "notes": ["The mesh of phonons stands for a supercell 12 Å wide. The electrons' smearing of 0.4 eV, with which the phonons were calculated, can hide a weak charge-density wave. For the sums over the Fermi surface, the phonons and their coupling were interpolated onto a much denser mesh.", "The resistivity that is given without an axis is the inverse of the conductivity's mean over directions, the mean free path is a mean too, and the plasma energy a root mean square.", "The 4f moments of Nd, which would scatter the carriers too, are left out.", "In our tests on 20 superconductors, λ in r²SCAN was typically 1.5 times the value inferred from experiment.", "The remaining notes are on the crystal's structure and ground state.", "Nd is calculated as trivalent, with its 4f electrons held in the core, so their moment and levels are left out. Its PAW file is pslibrary's, regenerated with an added f projector that was set by agreement with VASP."], "caution": "Some of these results are doubtful; see the notes after them.", "values": {"resistivity_300K_microohm_cm": 27, "resistivity_by_axis_300K_microohm_cm": {"a": 32, "c": 20}, "resistivity_rise_300K_percent_per_K": 0.35, "resistivity_77K_microohm_cm": 5.3, "resistivity_of_8nm_wire_along_best_of_three_axes_300K_microohm_cm": 30, "current_weighted_mean_free_path_300K_nm": 6.8, "drude_lifetime_300K_fs": 8.6, "electronic_thermal_conductivity_by_wiedemann_franz_300K_W_per_m_K": 27, "plasma_energy_eV": 4.6, "plasma_energy_by_axis_eV": {"a": 4.3, "c": 5.2}, "root_mean_square_fermi_speed_1e6_m_per_s": 0.66, "states_of_both_spins_at_fermi_level_per_eV_per_atom": 0.32, "electron_phonon_coupling_lambda": 0.51, "transport_electron_phonon_coupling": 0.49, "phonon_energy_below_which_half_of_the_transport_coupling_lies_meV": 11, "phonon_energy_below_which_half_of_the_resistivity_at_77K_lies_meV": 10}, "structure": {"cell": {"a": 5.352, "c": 4.166}, "sites": [["Nd", "1a", 0, 0, 0], ["Zn", "2c", "1/3", "2/3", 0], ["Zn", "3g", 0.5, 0, 0.5]], "relaxed_in": "r²SCAN", "starting_structure": "a measured one from the Crystallography Open Database"}, "ground_state": {"method": "r²SCAN", "program": "our DFT code", "energy_above_hull_meV_per_atom": 0, "magnetic_order_without_4f_moments": "none"}, "notes_on_the_results": {"notes": ["In μΩ cm, the resistivity is 1207 times the transport coupling, λ_tr, over the square of the plasma energy in eV, times 0.98 for how fully 300 K excites the phonons, and times 0.97 for the rest: the current favours the states that scatter least, and the bands change within kT of the Fermi level. The rise with temperature and the value at 77 K are by Ziman's formula, which at 77 K lay 10 to 80% above the full Boltzmann equation in our tests.", "The wire is a square one along c, the best of three directions at right angles, whose walls scatter every electron diffusely. Wires in other directions may differ: in our two tests on cubic metals, they gave up to 7% more in NiAl, and about twice as much in ReO₃.", "The mean free path isn't scaled to the converged plasma energy, and its convergence with the mesh for the Fermi surface wasn't checked. With an eighth of the points on the mesh for the Fermi surface, the resistivity comes out within 1%, and the wire's differs by 1%. The full mesh's density of states is within 3% of the converged one. The phonons' own mesh wasn't refined. The phonons were calculated directly at none of the wavevectors that would double the primitive cell, so an instability there could be missed.", "The remaining notes are on the crystal's structure and ground state.", "Learned potentials relaxed some other structures of this formula and put them higher, and DFT didn't calculate them, so one may still be lower."]}, "run_times": {"this_property": ["Our DFT code, r²SCAN single point, 2 runs (6 atoms): 6 s (150 k-points) and 9 s (972 k-points) on 4 vCPUs (Intel Xeon).", "Our DFT code, r²SCAN relaxation (6 atoms, 441 k-points, 2 steps): 8 s on 4 vCPUs (Intel Xeon).", "Our DFT code, r²SCAN DFPT electron–phonon coupling with its ground state, Boltzmann resistivity and Eliashberg equations (6 atoms, 9×9×9 k-mesh, 3×3×3 q-mesh, 20×20×20 fine k- and q-mesh): 7.6 min on 60 vCPUs (Intel Xeon).", "Together these used 7.7 vCPU-hours."]}}